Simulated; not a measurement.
{"formula": "NaBaP3O9", "space_group": "P2_12_12_1", "property": "relaxed structure and ground state", "method": {"name": "r²SCAN+D3", "program": "dft", "in_general": "The crystal is relaxed with density functional theory in a plane-wave PAW code, using r²SCAN+D3, with spin. That is r²SCAN, a meta-GGA functional, with the D3(BJ) correction for dispersion forces. DFT starts from a learned potential's guess (PET-MAD or PET-OMat) where that lies near the starting structure, and from the starting structure too where the guess goes far. A few collinear magnetic orders are tried wherever a moment survives, and the relaxation keeps the starting symmetry unless such an order lowers it. All this is at 0 K, for perfectly ordered crystals, without zero-point energy, spin–orbit coupling or a Hubbard U. D3 adds an attraction between pairs of atoms, whose strength goes by their elements and their numbers of neighbours. It is used with Becke–Johnson damping and without its three-body term. D4 has one, but its pair terms differ too, since they depend on charges and have other fitted numbers. In the binding between layers, chains or molecules, that difference outweighed the triples in about half of 38 crystals that we compared. For some elements the pairs' strength can change abruptly with the number of neighbours, which put steps of up to 75 meV per atom in the energies of their measured crystals as we scaled the cells. Such steps turned up with Cr, Mn, Fe, Co, Ni, Ge, Mo, Tc, Ru, Pd, In, Sn, W, Re, Tl and Pb, though seldom with some of them."}, "values": {"volume_Å3_per_atom": 13.76, "density_g_per_cm3": 3.42, "formation_energy_eV_per_atom": -2.654, "band_gap_eV": 6.41, "least_direct_gap_eV": 6.41, "magnetic_order": "none"}, "structure": {"cell": {"a": 5.709, "b": 11.028, "c": 12.24}, "sites": [["Na", "4a", 0.1036, 0.0238, 0.3648], ["Ba", "4a", 0.0969, 0.3914, 0.4169], ["P", "4a", 0.0925, 0.301, 0.686], ["P", "4a", 0.1018, 0.6527, 0.6417], ["P", "4a", 0.1172, 0.9137, 0.6285], ["O", "4a", 0.0115, 0.0615, 0.9296], ["O", "4a", 0.0276, 1.0038, 0.5482], ["O", "4a", 0.0874, 0.1815, 0.7607], ["O", "4a", 0.0835, 0.4051, 0.7775], ["O", "4a", 0.1029, 0.7805, 0.5771], ["O", "4a", 0.122, 0.8049, 0.8843], ["O", "4a", 0.1528, 0.064, 0.1814], ["O", "4a", 0.1663, 0.3716, 0.1922], ["O", "4a", 0.1798, 0.6914, 0.1273]], "relaxed_in": "r²SCAN+D3", "starting_structure": "a measured one from the Crystallography Open Database", "before_relaxation": {"space_group": "P2_12_12_1", "cell": {"a": 5.785, "b": 11.055, "c": 12.278}, "sites": [["Na", "4a", 0.1016, 0.0236, 0.3643], ["Ba", "4a", 0.0985, 0.392, 0.4193], ["P", "4a", 0.0905, 0.2992, 0.6863], ["P", "4a", 0.1043, 0.6526, 0.6424], ["P", "4a", 0.1152, 0.9134, 0.629], ["O", "4a", 0.0069, 0.0623, 0.9303], ["O", "4a", 0.0216, 0.9992, 0.5478], ["O", "4a", 0.0799, 0.1804, 0.7622], ["O", "4a", 0.085, 0.4043, 0.7769], ["O", "4a", 0.1114, 0.7794, 0.5791], ["O", "4a", 0.1168, 0.8027, 0.8846], ["O", "4a", 0.1548, 0.0595, 0.1807], ["O", "4a", 0.1622, 0.3703, 0.1937], ["O", "4a", 0.18, 0.6929, 0.1306]]}}, "measured": ["Measured at an unlisted temperature: a = 5.785 Å, b = 11.055 Å and c = 12.278 Å (Martin and Mitschler, Acta Crystallographica B 28, 2348, 1972; COD 2107409). The relaxed volume is 1.9% smaller. In the measured cell, the relaxed fractional coordinates put every atom within 0.07 Å of its measured place."], "notes_on_the_results": {"notes": ["Relaxed NaBaP₃O₉: space group P2_12_12_1, 56 atoms in the primitive cell, 13.76 Å³ per atom, 3.42 g/cm³", "Neighbours: Na has 6 O at 2.30 to 2.52 Å [NaO₆ octahedron, angles 73 to 113°; 1 more O at 3.14 Å]. Ba has 8 O at 2.67 to 3.02 Å [1 more O at 3.36 Å]. P1, P2 and P3 have 4 O at 1.48 to 1.64 Å. O1, O2, O7 and O8 have 1 P at 1.48 to 1.49 Å, 1 Na at 2.30 to 2.52 Å and 1 Ba at 2.67 to 2.79 Å. O3, O4 and O5 have 2 P at 1.60 to 1.64 Å (124 to 127° apart). O6 and O9 have 1 P at 1.49 to 1.50 Å, 1 Na at 2.46 to 2.47 Å and 2 Ba at 2.72 to 3.02 Å. The shortest Na–Ba distance is 3.92 Å.", "Formation energy: −2.654 eV per atom, from bcc Na (space group Im-3m), bcc Ba (space group Im-3m), black P (space group Cmce; measured enthalpies usually start from red P or else from white P, which lies higher) and O₂ molecules.", "Magnetism: no moments survive from a start with parallel spins.", "Band gap (r²SCAN+D3): 6.41 eV, direct, at Γ. The valence bands are as high at the zone-boundary point k = (0.5, 0, 0.5), to within 0.01 eV. Here k is in the reciprocal axes of the conventional cell."]}, "run_times": {"this_calculation": ["The learned potential PET-MAD, first guess at the structure, which DFT may not use (56 atoms): 19 s on 4 vCPUs (AMD EPYC).", "r²SCAN+D3 single point, 2 runs (56 atoms): 27 s (60 k-points) and 35 s (12 k-points, spin-polarised) on 16 vCPUs.", "r²SCAN+D3 relaxation (56 atoms, 12 k-points, 7 steps): 24 s on 16 vCPUs (AMD EPYC).", "r²SCAN+D3 single point with band energies, 2 runs (56 atoms, 12 k-points): 30 s (bands at 26 k-points) and 1.8 min (bands at 51 k-points) on 16 vCPUs (AMD EPYC).", "s-dftd3, D3 dispersion energies at several volumes (56 atoms): 1 s on 4 vCPUs (AMD EPYC).", "Together these used 61 vCPU-minutes."]}}